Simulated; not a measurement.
{"formula": "Rb3Mg2HgCl9", "space_group": "P-3m1", "property": "refractive index and optical absorption", "method": {"name": "r²SCAN+rVV10 by independent particles, moved to HSE06's gap, without excitons, local fields, phonons or spin–orbit coupling", "program": "dft", "known_error": "In our tests on 54 crystals with direct gaps over 1.2 eV, it missed the refractive index measured below the gap by 3% on average, while Abbe numbers were about a quarter too high, and absorption near the edge was often only half the measured."}, "notes": ["If p, d or f levels of Hg form a band edge, spin–orbit coupling mixes them, which can brighten a weak or forbidden transition, though not one that parity forbids.", "The onsets share the error of HSE06's gap. In our tests on 150 semiconductors to which it gave 1 to 4 eV, HSE06 missed the measured gap by 0.3 eV on average, and was up to about 1 eV too narrow in ionic ones.", "The remaining notes are on the crystal's structure and ground state.", "The gap of a halide in r²SCAN+rVV10 is typically 25 to 35% too narrow, by our tests."], "values": {"refractive_index_at_long_wavelengths": 1.74, "electronic_permittivity": 3.03, "refractive_index_at_589_nm": 1.77, "birefringence_at_long_wavelengths": 0.001, "birefringence_at_589_nm": 0.0, "abbe_number": 32, "onset_of_direct_absorption_at_1_per_μm_eV": 4.01, "onset_above_band_gap_eV": 0.49, "onset_of_direct_absorption_at_10_per_μm_eV": 4.85, "direct_absorption_at_589_nm_per_μm": 0, "efficiency_of_an_ideal_solar_cell_0.5_μm_thick_by_direct_absorption_percent": 0.1}, "structure": {"cell": {"a": 7.156, "c": 8.788}, "sites": [["Rb", "1a", 0, 0, 0], ["Rb", "2d", "1/3", "2/3", 0.3366], ["Mg", "2d", "1/3", "2/3", 0.8429], ["Hg", "1b", 0, 0, 0.5], ["Cl", "3e", 0.5, 0, 0], ["Cl", "6i", 0.1719, 0.8281, 0.6752]], "relaxed_in": "r²SCAN+rVV10", "starting_structure": "a calculated one from the Alexandria database"}, "ground_state": {"method": "r²SCAN+rVV10", "program": "dft", "energy_above_hull_meV_per_atom": 24, "magnetic_order": "none"}, "notes_on_the_results": {"notes": ["Every transition is moved up by 0.77 eV, which makes the least direct gap 3.57 eV, as in HSE06. The band gap in HSE06 is 3.52 eV, and without phonons nothing is absorbed between the two.", "The transition across r²SCAN+rVV10's least direct gap, at Γ, is forbidden or nearly so: its Kane energy 2|p|²/m is under 0.01 eV. The first transition at that point whose mean Kane energy is 1 eV or more lies 0.45 eV higher.", "Direct absorption that is under 1 per μm, but can still matter in a thick piece, begins at the least direct gap of 3.57 eV.", "The polarisations' onsets lie close together: their spread, from where one reaches 1 per μm to where all do, is 0.02 eV.", "Up to 11 eV, the mean ε₂, smoothed by 0.1 eV, has peaks of 0.85 at 5.2 eV, 1.7 at 6.7 eV and 4.5 at 10.5 eV."]}, "run_times": {"this_property": ["HSE06 single point with band energies (15 atoms, 36 k-points, bands at 3 k-points): 33 s on 16 vCPUs (Intel Xeon).", "r²SCAN+rVV10 single point with independent-particle optics (15 atoms, 4×4×4 k-mesh, 136 bands, k·p interpolation between the k-points): 49 s on 4 vCPUs (Intel Xeon).", "r²SCAN+rVV10 single point with independent-particle optics (15 atoms, 4×4×4 k-mesh, 1 k-point for the optics, 31 empty bands): 28 s on 4 vCPUs (Intel Xeon).", "Together these used 14 vCPU-minutes."]}}